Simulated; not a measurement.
{"formula": "Ca2CuIrO6", "space_group": "P-1", "property": "a calculation that gave no result", "of": {"calculation": "magnetocrystalline anisotropy", "settings": {"functional": "r2SCAN", "self-consistent": false}}, "method": {"name": "magnetocrystalline anisotropy, for the crystal as relaxed in r²SCAN+U (U = 3 eV on Cu)", "program": "dft"}, "notes": ["The remaining notes are on the crystal's structure and ground state.", "With spin–orbit coupling a gap in r²SCAN+U is usually too narrow, so it needn't be nearer the real one than the gap without.", "The magnetic orders were compared without spin–orbit coupling, which is strong on Ir, and can change which is lowest.", "r²SCAN+U can choose the wrong magnetic order, or give one to a crystal that really has none.", "Where Cu is beyond divalent, the gap and the moments can be false: r²SCAN with a U gave both to LaCuO₃, whose films are paramagnetic metals (Wang et al., arXiv:2504.07369, 2025)."], "caution": "The crystal's structure or ground state is in some doubt; see the notes after the results.", "structure": {"cell": {"a": 5.24, "b": 5.309, "c": 5.575, "alpha": 118.41, "beta": 117.17, "gamma": 90}, "sites": [["Ca", "2i", 0.2346, 0.7259, 0.4602], ["Cu", "1a", 0, 0, 0], ["Ir", "1e", 0.5, 0.5, 0], ["O", "2i", 0.1824, 0.6836, 0.9871], ["O", "2i", 0.2377, 0.2067, 0.5551], ["O", "2i", 0.3625, 0.2681, 0.1237]], "relaxed_in": "r²SCAN+U (U = 3 eV on Cu)", "starting_structure": "a calculated one from the Alexandria database"}, "ground_state": {"method": "r²SCAN+U", "program": "dft", "energy_above_hull_meV_per_atom": 28, "magnetic_order": "antiferromagnetic"}, "notes_on_the_results": {"notes": ["The anisotropy is not settled, since second variation couldn't be solved, and self-consistent runs alone aren't made for an order of so low a symmetry. The finest k-mesh has 64 points, with a smearing of 0.05 eV.", "The remaining notes are on the crystal's structure and ground state.", "Another structure of this formula, one from the Materials Project in space group P2_1/c, lies 26 meV per atom below the crystal.", "The crystal has moments on Ir, which has no U, and in our tests on such compounds the gap in r²SCAN+U was typically a third of HSE06's."]}, "run_times": {"this_calculation": ["r²SCAN single point with force-theorem magnetic anisotropy, stopped by an error (20 atoms, 64 k-points, spin-polarised): 45 s on 16 vCPUs (AMD EPYC).", "r²SCAN single point (20 atoms, 64 k-points, spin-polarised): 21 s on 16 vCPUs (AMD EPYC).", "pymatgen, Ewald sums of magnetic dipoles: 1 s on 4 vCPUs (Intel Xeon).", "Together these used 18 vCPU-minutes."]}}